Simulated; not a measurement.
{"material": "amorphous Ge₄₂Se₅₈", "family": "infrared chalcogenide glasses", "design": {"base": "Ge", "second": "Se", "second_percent": 58, "third": null, "third_percent": 0, "fourth": null, "fourth_percent": 0}, "nominal_atomic_percent": {"Ge": 42.0, "Se": 58.0}, "method": "One cell of this glass, which learned potentials quenched from the melt and DFT then relaxed. One cell's values scatter about the glass's. The melts were cooled under a load, which was chosen to bring six trial glasses near their measured densities. So fast a quench leaves more disorder than a real glass has, and the composition may really crystallise or unmix. VASP then calculated the cells in r²SCAN+rVV10 at one k-point, without spin. A learned potential proposes how the ions follow a strain or a field, and directions in which it slides are pinned. That can leave one cell's modulus a fifth too high. The moduli are Voigt's averages, an upper bound. Neighbours are counted within 0.4 Å of the sum of their covalent radii but not across four-membered rings, and their means are over the atoms. The mean bond length averages each kind of bond's median. The formation energy is from the elements' crystals and molecules, with no correction. The electrons' responses are plain r²SCAN's. The spectrum is of independent electrons on a finer mesh, with the empty bands raised by HSE06's shift. Tauc's line is fitted where α is 100,000 to 400,000 per cm. The index is at 1550 nm, from that spectrum alone. The index leaves out the defects' absorption, below the Tauc gap or under 0.25 eV in r²SCAN. A nearly gapless cell's index can be a fifth from the others'.", "check_against_measurements": {"summary": "Against measurements on chalcogenide films and glasses, this method's mean error, and its root-mean-square error in a change, were: density 3% low and 4% (32 cases, and 1 with no value); Young's modulus 14% low and 20% (32 cases); index 7% high and 11% (18 cases); dielectric constant κ 4% high and 24% (8 cases, and 2 with no value); Tauc gap 22% low and 29% (27 cases). Over amorphous materials of all sorts, they were 1% high and 2% for 50 bond lengths, and 1% high and 13% for 53 coordination numbers. Between like materials the Tauc gap did no better than predicting no change. There were too few cases to judge dielectric constant κ. No formation energy or thermal conductivity was compared.", "properties": {"density": {"bar": "met", "least_change_taken_as_resolved": "10%"}, "Young's modulus": {"bar": "missed, with an error in a change of 20%, against a bar of 13% and 44% for predicting no change", "least_change_taken_as_resolved": "22%"}, "refractive index": {"bar": "missed, with an error in a change of 11%, against a bar of 3.5% and 22% for predicting no change", "least_change_taken_as_resolved": "13%"}, "mean bond length": {"bar": "missed, with an error in a change of 2.7% among films, against a bar of 2% and 22% for predicting no change", "least_change_taken_as_resolved": "4%"}, "mean coordination number": {"bar": "missed, with an error in a change of 13% (15% among films), against a bar of 10% and 69% for predicting no change", "least_change_taken_as_resolved": "17%"}}, "failed": {"Tauc gap, between like materials": "an error in a change of 29%, against a bar of 9% and 24% for predicting no change"}}, "atoms_in_the_cell": {"Ge": 42, "Se": 58}, "density_g_per_cm3": 4.553, "youngs_modulus_gpa": 25.809, "mean_coordination": 2.84, "mean_bond_length_angstrom": 2.432, "formation_energy_ev_per_atom": -0.162, "bulk_modulus_gpa": 19.755, "shear_modulus_gpa": 10.064, "failures": [], "structure_from_the_learned_potential": {"cubic_cell_side_angstrom": 14.046, "positions_angstrom": {"Ge": [[11.478, 5.777, 5.774], [2.61, 11.391, 13.315], [7.274, 8.828, 4.726], [10.395, 1.426, 11.037], [6.087, 1.153, 8.382], [6.997, 4.773, 4.251], [3.546, 12.793, 9.823], [7.136, 6.837, 9.384], [0.15, 2.011, 1.392], [8.924, 3.508, 7.236], [3.878, 3.303, 5.419], [6.179, 11.88, 6.869], [0.489, 7.164, 4.284], [13.882, 4.589, 8.599], [12.727, 11.913, 5.077], [10.905, 9.176, 6.614], [12.187, 1.731, 7.168], [1.521, 0.558, 6.088], [10.168, 2.636, 3.864], [9.397, 10.634, 2.832], [6.185, 12.458, 4.412], [1.069, 4.672, 11.827], [6.884, 0.038, 12.85], [0.644, 10.904, 10.757], [7.429, 6.416, 13.027], [4.511, 6.335, 11.586], [9.546, 9.164, 0.637], [12.67, 4.859, 2.138], [10.081, 12.293, 12.836], [0.745, 10.836, 2.337], [1.355, 9.505, 4.4], [3.498, 13.194, 2.003], [11.053, 9.104, 11.802], [2.223, 7.652, 10.881], [8.505, 0.469, 1.652], [12.296, 9.147, 8.915], [6.956, 9.543, 7.099], [14.018, 0.772, 10.15], [6.722, 3.612, 11.536], [3.818, 6.866, 4.893], [12.619, 2.575, 13.607], [2.04, 1.438, 13.904]], "Se": [[3.936, 12.041, 7.43], [9.305, 1.634, 5.826], [11.815, 10.983, 10.567], [11.05, 4.222, 0.555], [1.131, 13.167, 2.253], [1.96, 5.213, 9.644], [1.025, 6.801, 12.851], [10.709, 11.605, 6.225], [6.728, 10.488, 3.043], [8.848, 9.923, 12.439], [12.953, 3.779, 11.457], [5.521, 1.71, 6.162], [8.976, 9.167, 8.201], [3.827, 5.338, 6.698], [4.108, 1.213, 1.058], [7.58, 13.35, 8.009], [9.477, 8.381, 4.073], [4.503, 1.183, 10.035], [7.934, 1.988, 14.014], [5.432, 4.927, 9.799], [8.781, 5.042, 11.72], [11.727, 0.214, 9.139], [1.814, 13.502, 12.479], [0.685, 8.958, 9.176], [11.811, 0.468, 12.845], [6.353, 8.034, 11.594], [8.232, 7.197, 1.036], [3.514, 9.16, 5.388], [5.519, 5.082, 13.545], [12.627, 7.126, 2.85], [3.253, 10.213, 11.378], [7.553, 5.288, 6.488], [5.368, 8.199, 8.152], [4.443, 11.434, 0.734], [3.833, 12.746, 4.275], [11.327, 7.356, 10.287], [8.847, 4.341, 2.809], [1.09, 12.772, 9.016], [0.613, 2.231, 8.03], [8.755, 13.513, 11.147], [13.828, 6.286, 6.489], [2.331, 6.062, 3.251], [10.698, 0.736, 2.552], [0.438, 10.755, 6.172], [1.861, 2.474, 4.545], [10.961, 4.463, 7.948], [12.452, 11.01, 2.859], [0.893, 9.967, 0.149], [0.731, 4.419, 1.253], [12.318, 3.643, 4.334], [5.099, 3.667, 3.383], [13.191, 0.228, 5.107], [8.195, 12.456, 0.546], [11.771, 8.537, 13.972], [2.792, 3.104, 12.329], [7.964, 2.51, 9.173], [5.982, 6.985, 3.672], [6.832, 0.473, 3.343]]}}, "structure_relaxed_by_dft": {"cubic_cell_side_angstrom": 14.067, "positions_angstrom": {"Ge": [[11.358, 5.806, 5.809], [2.584, 11.453, 13.404], [7.238, 8.842, 4.722], [10.404, 1.322, 10.963], [6.035, 1.219, 8.308], [6.891, 4.778, 4.228], [3.692, 12.854, 9.826], [7.114, 6.791, 9.542], [0.112, 1.976, 1.316], [8.887, 3.519, 7.236], [3.837, 3.312, 5.428], [6.188, 11.876, 6.871], [0.396, 7.217, 4.397], [13.858, 4.531, 8.696], [12.673, 11.989, 5.111], [10.965, 9.205, 6.426], [12.266, 1.722, 7.237], [1.474, 0.492, 6.091], [10.065, 2.639, 3.822], [9.424, 10.652, 2.8], [6.189, 12.495, 4.413], [1.081, 4.798, 11.803], [6.977, 13.917, 12.701], [0.707, 10.921, 10.796], [7.541, 6.355, 13.117], [4.466, 6.223, 11.894], [9.683, 9.168, 0.605], [12.648, 4.876, 2.158], [10.23, 12.189, 12.871], [0.749, 10.928, 2.423], [1.321, 9.551, 4.502], [3.488, 13.35, 2.055], [11.251, 9.047, 11.753], [2.367, 7.767, 10.877], [8.496, 0.368, 1.565], [12.441, 9.168, 8.777], [6.994, 9.52, 7.122], [0.043, 0.755, 10.203], [6.807, 3.582, 11.63], [3.785, 6.899, 4.953], [12.635, 2.639, 13.546], [2.02, 1.501, 13.861]], "Se": [[3.93, 12.058, 7.409], [9.272, 1.645, 5.818], [11.931, 10.967, 10.504], [11.054, 4.23, 0.53], [1.095, 13.289, 2.298], [1.917, 5.278, 9.599], [1.029, 6.93, 12.815], [10.65, 11.665, 6.243], [6.742, 10.523, 3.019], [9.02, 9.853, 12.383], [12.978, 3.879, 11.403], [5.58, 1.781, 6.062], [9.08, 9.008, 8.063], [3.858, 5.34, 6.738], [4.069, 1.327, 1.014], [7.499, 13.386, 8.089], [9.463, 8.423, 4.092], [4.307, 1.328, 9.814], [7.975, 1.832, 13.876], [5.413, 4.93, 9.965], [8.885, 5.022, 11.74], [11.85, 0.103, 9.131], [1.728, 13.543, 12.513], [0.858, 9.034, 9.155], [11.813, 0.526, 12.861], [6.353, 7.962, 11.775], [8.341, 7.225, 1.072], [3.43, 9.138, 5.631], [5.771, 4.895, 13.743], [12.628, 7.163, 2.852], [3.3, 10.172, 11.552], [7.579, 5.336, 6.424], [5.408, 8.265, 8.303], [4.421, 11.57, 0.793], [3.825, 12.846, 4.317], [11.498, 7.349, 10.189], [8.704, 4.292, 2.729], [1.178, 12.819, 9.088], [0.669, 2.19, 8.073], [8.924, 13.312, 11.085], [13.735, 6.255, 6.563], [2.253, 6.131, 3.342], [10.646, 0.722, 2.545], [0.402, 10.9, 6.231], [1.81, 2.459, 4.603], [10.882, 4.528, 7.979], [12.441, 11.08, 2.896], [0.898, 10.02, 0.259], [0.724, 4.367, 1.375], [12.204, 3.669, 4.303], [4.962, 3.695, 3.358], [13.142, 0.285, 5.138], [8.199, 12.361, 0.451], [11.891, 8.461, 13.95], [2.779, 3.167, 12.289], [7.933, 2.517, 9.175], [5.92, 7.009, 3.645], [6.782, 0.442, 3.211]]}}, "run_times": ["melt and quench on a learned NEP in LAMMPS, and an anneal on PET-MAD-S 1.6, 6 runs (100 atoms): 879 to 1,271 s each on 4 vCPUs (AMD EPYC).", "r²SCAN+rVV10 relaxation in VASP, 6 runs (100 atoms): 599 to 1,491 s each on 16 vCPUs (AMD EPYC, Intel Xeon).", "r²SCAN response to a field in VASP, 4 runs (100 atoms): 952 to 1,137 s each on 16 vCPUs (Intel Xeon).", "r²SCAN+rVV10 force constants in VASP, 4 runs (100 atoms): 426 to 960 s each on 16 vCPUs (AMD EPYC, Intel Xeon).", "r²SCAN+rVV10 elastic constants in VASP, 6 runs (100 atoms): 595 to 1,159 s each on 16 vCPUs (AMD EPYC, Intel Xeon).", "HSE06 levels in VASP, 4 runs (100 atoms): 144 to 221 s each on 16 vCPUs (AMD EPYC, Intel Xeon).", "r²SCAN optical spectrum in VASP, 4 runs (100 atoms): 330 to 411 s each on 16 vCPUs (Intel Xeon)."]}